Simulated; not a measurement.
{"formula": "BiCu3Se3", "space_group": "R-3", "property": "refractive index and optical absorption", "method": {"name": "r²SCAN with spin–orbit coupling, by independent particles, with the shift that would give HSE06's gap without the coupling, and without excitons, local fields or phonons", "program": "dft", "known_error": "In our tests it missed 15 measured gaps of compounds of Tl, Pb or Bi by 0.4 eV on average, mostly too low, and eight refractive indices were 4% too high."}, "notes": ["Each transition is smeared by 0.1 eV, which limits how well an onset is placed.", "The remaining notes are on the crystal's structure and ground state.", "The ground state's two gaps alone don't show whether spin–orbit coupling has inverted the bands.", "r²SCAN puts Cu's and Ag's filled d levels too high, so such a compound's gap is typically 0.6 to 1.1 eV too narrow, and can close.", "With spin–orbit coupling a gap in r²SCAN is usually too narrow, unless the bands are inverted, so it needn't be nearer the real one than the gap without."], "caution": "Some of these results are doubtful; see the notes after them.", "structure": {"cell": {"a": 7.018, "c": 20.697}, "sites": [["Bi", "6c", 0, 0, 0.1538], ["Cu", "18f", 0.0098, 0.2996, 0.9612], ["Se", "18f", 0.0052, 0.3554, 0.0803]], "relaxed_in": "r²SCAN", "starting_structure": "a calculated one from the Alexandria database"}, "values": {"refractive_index_at_long_wavelengths": 4.7, "electronic_permittivity": 22.1, "refractive_index_at_589_nm": 3.49, "refractive_index_at_589_nm_by_polarisation": {"across c": 3.18, "along c": 4.03}, "birefringence_at_long_wavelengths": 0.297, "birefringence_at_589_nm": 0.855, "abbe_number": null, "onset_of_direct_absorption_at_1_per_μm_eV": 0.88, "onset_above_band_gap_eV": 0.05, "onset_of_direct_absorption_at_10_per_μm_eV": 1.02, "direct_absorption_at_589_nm_per_μm": 49, "efficiency_of_an_ideal_solar_cell_0.5_μm_thick_by_direct_absorption_percent": 26.0}, "ground_state": {"method": "r²SCAN", "program": "dft", "energy_above_hull_meV_per_atom": 67, "magnetic_order": "none"}, "notes_on_the_results": {"notes": ["Every transition is moved up by 0.48 eV, which without the coupling would make the least direct gap 1.37 eV, as in HSE06. The coupling narrows r²SCAN's least direct gap by 0.49 eV, to 0.39 eV, which the shift makes 0.88 eV. It narrows r²SCAN's band gap by 0.47 eV, and the same change turns the 1.30 eV in HSE06 into 0.83 eV.", "The polarisations' onsets lie close together: their spread, from where one reaches 1 per μm to where all do, is 0.02 eV.", "Up to 8 eV, the mean ε₂, smoothed by 0.1 eV, has peaks of 28 at 1.5 eV and 8.9 at 6.4 eV.", "Light of 589 nm lies above the direct gap, so the index there is the real part of a complex one, which we haven't tested and which can change fast with the wavelength. The mean index doesn't rise from 656 nm to 486, where it is 3.34 and 3.04, so it has no Abbe number.", "Sunlight (AM1.5G) offers 52.9 mA/cm² above the band gap of 0.83 eV, of which a film 500 nm thick on a mirror, with no reflection at its front, absorbs 52.1 by direct transitions. With only the radiative loss of a perfect absorber with that gap, a film's efficiency would be 26.0%. That is as uncertain as the absorption near the edge.", "Without the coupling, by the same functional and shift, absorption would reach 1 per μm at 1.37 eV, which is 0.07 eV above its band gap of 1.30 eV; at 589 nm the absorption would be 62 per μm and the index 4.82; a film's efficiency would be 30.9%.", "The shift exceeds the unshifted direct gap with the coupling, so the strength of the absorption near the edge is uncertain.", "HSE06's own gap with the coupling is 0.64 eV, where this spectrum takes 0.83.", "The remaining notes are on the crystal's structure and ground state.", "Another structure of this formula, one built by analogy in space group P2_12_12_1, lies 17 meV per atom below the crystal."]}, "run_times": {"this_property": ["HSE06 single point with band energies (14 atoms, 4×4×4 k-mesh, bands at 3 k-points): 50 s on 16 vCPUs (AMD EPYC).", "HSE06 single point (14 atoms, 4×4×4 k-mesh): 35 s on 16 vCPUs (AMD EPYC).", "r²SCAN+SOC single point with band energies (14 atoms, 4×4×4 k-mesh, with a search for the band edges over many further k-points): 18 s on 16 vCPUs (AMD EPYC).", "r²SCAN+SOC ground state and band symmetries (14 atoms, 4×4×4 k-mesh): 87 s on 16 vCPUs (AMD EPYC).", "r²SCAN+SOC single point with independent-particle optics (14 atoms, 196 k-points, 1,568-point k-mesh for the optics, 354 bands): 12 min on 16 vCPUs (AMD EPYC).", "r²SCAN single point with independent-particle optics (14 atoms, 196 k-points, 1,568-point k-mesh for the optics, 177 bands): 86 s on 16 vCPUs (AMD EPYC).", "r²SCAN single point with independent-particle optics (14 atoms, 100 k-points, 177 bands, k·p interpolation between the k-points): 68 s on 4 vCPUs (AMD EPYC).", "Together these used 4.6 vCPU-hours."]}}